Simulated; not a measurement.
{"formula": "Ti6PtC4", "space_group": "Cmcm", "property": "Bader charges", "method": {"name": "r²SCAN, with Bader's analysis of the density", "program": "our DFT code", "known_error": "In our tests on over 100 crystals, our DFT code's and VASP's mean charges of an element differed by 0.01 e in the median, and by about 0.3 e at most, in perchlorates, where our DFT code's match a calculation with all the electrons."}, "notes": ["Sites are numbered by element in the order of the structure's list, and are given only where an element's atoms differ by 0.05 e or more.", "A Bader charge is not an oxidation state: in a salt it's usually smaller, and in an alloy it also counts how the atoms share the space.", "Our own script averages the atoms' charges, and gives any maximum of the density on a bond between two like atoms of a non-metal or metalloid to those atoms.", "Electrons between the atoms, as in an electride, count as an atom's unless the density has a maximum there.", "The values leave out spin–orbit coupling."], "values": {"mean_charges_e": {"Ti": 1.63, "Pt": -2.05, "C": -1.93}, "charges_of_unlike_sites_e": {"Ti1": 1.74, "Ti2": 1.35, "Ti3": 1.74, "Ti4": 1.6, "C1": -1.96, "C2": -1.9}, "mean_basin_volumes_Å3": {"Ti": 9.0, "Pt": 25.4, "C": 13.2}}, "structure": {"cell": {"a": 3.1, "b": 10.36, "c": 16.447}, "sites": [["Ti", "4a", 0, 0, 0], ["Ti", "4c", 0, 0.1474, 0.25], ["Ti", "8f", 0, 0.2759, 0.577], ["Ti", "8f", 0, 0.4615, 0.1479], ["Pt", "4c", 0, 0.8364, 0.25], ["C", "8f", 0, 0.0911, 0.121], ["C", "8f", 0, 0.3611, 0.0393]], "relaxed_in": "r²SCAN", "starting_structure": "a calculated one from the Alexandria database"}, "ground_state": {"method": "r²SCAN", "program": "our DFT code", "energy_above_hull_meV_per_atom": 14, "magnetic_order": "none"}, "run_times": {"this_property": ["Our DFT code, r²SCAN single point with Bader charges (22 atoms, 441 k-points): 25 s on 16 vCPUs (AMD EPYC)."]}}